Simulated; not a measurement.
{"formula": "HoWO4Br", "space_group": "P-1", "property": "effective masses", "method": {"name": "r²SCAN without spin–orbit coupling or phonons, as the bare bands' conductivity masses, averaged over each edge's carriers at 300 K", "program": "Our DFT code and BoltzTraP2 26.3.1", "known_error": "We have no test with 4f electrons in the core, and in our tests against HSE06 with spin–orbit coupling, r²SCAN's mean masses were 8% off for the electrons of 12 semiconductors and 13% off for the holes of nine, which were mostly too light."}, "notes": ["A carrier's mass is the harmonic mean over directions.", "The distance to the next band is the least at one k-point, among the states within 0.1 eV of the edge.", "Spin–orbit coupling on its heavy atoms can change the masses markedly.", "Real 4f levels, which are left out, can lie within the gap, and then take the place of a band edge.", "Values are capped at 50 mₑ. A heavier mass is only rough, and the interpolation's noise can make it far too light.", "Coordinates of k are in the reciprocal axes of the conventional cell.", "The remaining notes are on the crystal's structure and ground state.", "Ho is calculated as trivalent, with its 4f electrons held in the core, so their moment and levels are left out. Its PAW file is pslibrary's, regenerated with an added f projector that was set by agreement with VASP.", "The gap in r²SCAN is usually too narrow, but the 4f levels that are left out, above all Pr's and Tb's, can really lie inside a wide gap, and make the real one narrower still.", "The ground state's values with spin–orbit coupling are our DFT code's without it, plus the changes that VASP finds in r²SCAN, since our DFT code can't add it with our PAW files that hold 4f electrons in the core."], "structure": {"cell": {"a": 6.936, "b": 7.213, "c": 10.828, "alpha": 102.52, "beta": 108.31, "gamma": 95.06}, "sites": [["Ho", "2i", 0.1235, 0.336, 0.2348], ["Ho", "2i", 0.1674, 0.1014, 0.7317], ["W", "2i", 0.2244, 0.8168, 0.1329], ["W", "2i", 0.2676, 0.585, 0.6253], ["O", "2i", 0.0913, 0.0092, 0.1847], ["O", "2i", 0.149, 0.6283, 0.1981], ["O", "2i", 0.1572, 0.7791, 0.7033], ["O", "2i", 0.1519, 0.7369, 0.9566], ["O", "2i", 0.1607, 0.5018, 0.4467], ["O", "2i", 0.229, 0.3931, 0.6969], ["O", "2i", 0.4654, 0.3474, 0.3333], ["O", "2i", 0.5064, 0.1096, 0.7964], ["Br", "2i", 0.2359, 0.9887, 0.4786], ["Br", "2i", 0.3133, 0.2782, 0.0172]], "relaxed_in": "r²SCAN", "starting_structure": "a calculated one from the Materials Project"}, "values": {"electron_mass_mₑ": 1.7, "electron_masses_by_direction_mₑ": {"at 24° from b": 1.4, "at 20° from the normal to the bc plane": 1.8, "at 13° from [011]": 2.2}, "electron_density_of_states_mass_mₑ": 1.6, "effective_density_of_conduction_states_at_300_K_per_cm3": 5.3e+19, "conduction_bottom_at": "zone-boundary point k = (0.5, 0, −0.5)", "distance_to_the_next_conduction_band_eV": 0.14, "hole_mass_mₑ": 1.2, "hole_masses_by_direction_mₑ": {"along a": 0.39, "at 5° from b": "over 50", "normal to the ab plane": "over 50"}, "hole_density_of_states_mass_mₑ": 5.8, "effective_density_of_valence_states_at_300_K_per_cm3": 3.5e+20, "valence_top_at": "zone-boundary point k = (0, 0.5, −0.5)", "distance_to_the_next_valence_band_eV": 0.53}, "ground_state": {"method": "r²SCAN", "program": "our DFT code", "energy_above_hull_meV_per_atom": 0, "magnetic_order_without_4f_moments": "none"}, "notes_on_the_results": {"notes": ["Holes, whose edge lies at the zone-boundary point k = (0, 0.5, −0.5): 0.39 mₑ along a, 670 at 5° from b and 3700 normal to the ab plane, with a harmonic mean of 1.16. Their density-of-states mass, with all bands and valleys, is 5.78 mₑ. At the edge's own wavevector, the next band lies 0.66 eV lower. Among the states within 0.1 eV of the edge, that vertical distance falls to about 0.53 eV."]}, "run_times": {"this_property": ["Our DFT code, r²SCAN single point with band energies, 5 runs (28 atoms, 24 k-points): from 18 s (bands at 61 k-points) to 47 s (bands at 320 k-points) on 16 vCPUs (AMD EPYC), summing to 3.3 min.", "BoltzTraP2, band interpolation and Boltzmann transport (28 atoms, 5 bands, 578 irreducible k-points): 8 s on 4 vCPUs (AMD EPYC).", "Together these used 53 vCPU-minutes."]}}